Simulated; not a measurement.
{"formula": "LiYb2Cl5", "space_group": "C2/c", "property": "lattice thermal conductivity", "of": {"temperature_K": 600}, "method": {"name": "the phonons' Boltzmann equation with three-phonon, four-phonon and isotope scattering, and wave-like tunnelling between branches, on forces from r²SCAN", "program": "The DFT code, phono3py 4.13 and FourPhonon 1.3, with our own scripts for the force constants", "known_error": "In our tests near 300 K, some in PBEsol, crystals that were too anharmonic for this method or had imaginary modes came out at 0.3 to 4 times the measured value."}, "notes": ["The crystal is taken as perfectly ordered, and any mixing of its elements on one kind of site, as in a solid solution, would usually lower the conductivity, and greatly if their masses differ widely.", "An element's sites are numbered in the order in which the structure lists them.", "Wavevectors q are in the reciprocal axes of the conventional cell.", "The values leave out spin–orbit coupling.", "The remaining notes are on the crystal's structure and ground state.", "r²SCAN binds trivalent Yb too weakly, by about 0.6 eV for each Yb atom beyond its usual error, and divalent YbCl₂ by 0.4, in our tests against measurement.", "r²SCAN puts ytterbium's filled 4f states too high, so the real gap may be much wider than r²SCAN's.", "With spin–orbit coupling a gap in r²SCAN is usually too narrow, so it needn't be nearer the real one than the gap without."], "caution": "Some of these results are doubtful; see the notes after them.", "structure": {"cell": {"a": 15.224, "b": 6.469, "c": 7.112, "beta": 95.66}, "sites": [["Li", "4c", 0.25, 0.25, 0], ["Yb", "8f", 0.1036, 0.2257, 0.5697], ["Cl", "4e", 0, 0.0681, 0.25], ["Cl", "8f", 0.0915, 0.3812, 0.925], ["Cl", "8f", 0.219, 0.0727, 0.3159]], "relaxed_in": "r²SCAN", "starting_structure": "a calculated one from the Materials Project"}, "values": {"conductivity_W_per_m_K": null}, "ground_state": {"method": "r²SCAN", "program": "dft", "energy_above_hull_meV_per_atom": 6, "magnetic_order": "none"}, "notes_on_the_results": {"notes": ["The conductivity isn't settled, since at 600 K the calculated widths of its phonons are on average 26.0% of their frequencies, counting none as over 100%, and we trust this perturbation theory only up to 8%. Without four-phonon scattering, whose calculated rates are unsure once they are so high, the mean width would be 14.6%. The fitted force constants give no imaginary phonon.", "The solution itself came to 0.41 W/(m K), as a mean over directions. That and the figures below may be far off, and count as no values. In our tests, crystals that were too anharmonic mostly came out at 0.4 to 0.9 times their measured conductivities, but CuI at 4 times. The force constants were fitted to the forces in 86 randomly displaced supercells, with Born charges found by perturbation theory with r²SCAN.", "By direction, the solution came to 0.41 W/(m K) along a, 0.38 along b and 0.45 along c.", "The heat capacity is 1.88 MJ/(m³ K). In displacements as large as classical thermal motion's, the cubic forces are 29% of the harmonic ones. The strongest bonds set that figure, which says little of a loosely held atom. Over all the modes, most of which carry little heat, the phonons' widths are on average 26.0% of their frequencies, and would be 14.6% without four-phonon scattering. Four-phonon collisions make 34% of the scattering of those that carry the heat.", "Half of the heat is carried by phonons below 29 cm⁻¹, and nine tenths below 134, in a spectrum that reaches 338 and whose widest gap runs from 272 to 312. Half is carried by free paths of over 2.9 nm, in modes that hold 0.54% of the heat capacity. Half is carried by phonons that are faster than 1.7 km/s, and half by those that live longer than 1.7 ps. These medians follow whichever modes still carry the heat, so more scattering can raise them.", "By frequency, in steps of 20 cm⁻¹ from zero, the shares of the heat are 32, 35, 9, 6, 3, 3, 3, 3 and 2%, with 4% above 180. By branch, counted from the lowest at each wavevector, the first 6 carry 20, 29, 21, 2, 1 and 2%, and the other 42 together 25%.", "These are the 8 modes with the largest shares of the heat on this mesh of 486 wavevectors, each with its number of equivalent wavevectors, its frequency, speed and lifetime, and their joint share: branch 3 at q = (0, 0, 1/9), ×2, 19 cm⁻¹, 3.6 km/s, 7.6 ps, 4.9%; branch 2 at q = (0, 0, 1/9), ×2, 11 cm⁻¹, 2.1 km/s, 15 ps, 3.4%; branch 3 at q = (0, 1/9, 0), ×2, 19 cm⁻¹, 3.2 km/s, 5.8 ps, 3.4%; branch 3 at q = (0, 1/9, 1/9), ×4, 28 cm⁻¹, 3.4 km/s, 2.5 ps, 2.8%; branch 2 at q = (1/3, 0, 0), ×2, 15 cm⁻¹, 2.1 km/s, 7.1 ps, 2.5%; branch 1 at q = (0, 1/9, 1/9), ×4, 13 cm⁻¹, 1.7 km/s, 8.2 ps, 2.3%; branch 2 at q = (0, 1/9, 1/9), ×4, 15 cm⁻¹, 1.9 km/s, 5.7 ps, 2.1%; branch 2 at q = (1/3, 1/9, 0), ×4, 20 cm⁻¹, 2.0 km/s, 4.4 ps, 2.1%. The modes nearest Γ also stand for the longer waves that the mesh misses, so their shares, and those of the lowest frequencies, depend on the mesh. The four-phonon rates are sampled at random, so the lifetime and share of a mode that is scattered mostly that way can be far off.", "It would be 19% higher without four-phonon scattering, the same with one isotope of each element, and the same by relaxation times, which treat every collision as resisting the flow. Tunnelling between modes gives 65% of it, or 0.27 W/(m K), which is left out of the shares of the heat above. Our own correction for the longest sound waves, which phono3py's mesh samples poorly, gives 5% of the conductivity. In grains of 100 nm, whose walls scatter every phonon, it is 0.40 W/(m K), or 98% as much. That includes 0.27 W/(m K) of tunnelling, which was calculated again with the walls' scattering added to the modes' widths. Of the heat in those grains, tunnelling aside, half is carried below 30 cm⁻¹ and nine tenths below 139, and the lowest three branches carry 68%. With tunnelling, the conductivity within such a grain is 0.41 W/(m K) along a, 0.37 along b and 0.43 along c. Tunnelling isn't calculated again for the mean values without four-phonon scattering and with one isotope of each element, but is held at 0.27 W/(m K).", "By the fitted force constants, the lowest optical mode at Γ is 48 cm⁻¹, moving the atoms mostly along a, with 88% of its kinetic energy on Yb and 12% on Cl; and the lowest mode of the waves that double the cell, at the zone-boundary point q = (1, 0, 0), is 31 cm⁻¹, with 73% of its kinetic energy on Yb and 25% on Cl (20% on Cl3). Under 40 cm⁻¹ the fit can be off by tens of cm⁻¹, and can hide a weak instability. A mode can be low because its atoms are heavy, so these shares needn't show which atom is held most loosely.", "At 600 K its phonons are strongly damped. Heat then also shifts their frequencies, which is left out, and can change the value by a third or more.", "A separate calculation of its harmonic spectrum, by frozen waves, found no imaginary mode at its own wavevectors."]}, "run_times": {"this_property": ["Drawing of randomly displaced supercells: 1 s on 4 vCPUs (AMD EPYC).", "r²SCAN single point, 90 runs: from 12 s (48 atoms, 2×2×2 k-mesh) to 56 s (80 atoms, 12 k-points) on 16 vCPUs (AMD EPYC), summing to 39 min.", "r²SCAN DFPT permittivity and Born charges with their ground state (16 atoms, 48 k-points, 48-point k-mesh for the field's response in a reduced basis): 3.6 min on 16 vCPUs (AMD EPYC).", "phono3py and FourPhonon, phonon Boltzmann transport with three-phonon scattering and randomly sampled four-phonon processes, after a fit of force constants to given forces (16 atoms, 486 three-phonon q-points): 6.1 min on 16 vCPUs (AMD EPYC).", "Together these used 13 vCPU-hours."]}}